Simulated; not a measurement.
{"series": "HfO2 with 4 Y on cation sites and 2 anion vacancies, in a cell of 32 formula units, stress-free", "what_changes": "the dopants' arrangement", "about": "These values are gathered from the members' own records, and the series may have further members that aren't given here. A pair of members is compared in the methods that have both. The methods disagree on it if two put it in opposite orders, each by more than any stated margin, and it's otherwise too close to tell if one is within that margin. Signs are counted likewise. A percentage is null where the mean size is within the margin. Agreement between methods doesn't show that they're right.", "quantities": [{"quantity": "the monoclinic (P2₁/c) phase's energy over the polar phase's, in meV per formula unit", "methods_and_checks": ["DFT, from structures that the learned potential PET-MAD proposed. Each semilocal functional has its own relaxations, and any other method is a single point on those of r²SCAN+rVV10. The nearest checks against measurements follow, for r²SCAN+rVV10. The tetragonal phase's energy over the monoclinic's at 0 K, against the heats of that change in hot HfO2 and ZrO2: 28% too high on 2 values (mark 30%); the change is 98% off. This missed our marks. Whether the dopants with which one lab found a high remanent polarisation (Y, La, Sr, Ba, Nd, Sm and Er) favour polar over monoclinic HfO2, at 6.25%, more than those with a low one (Al, Ga, In, Mg, Co and Ni): 42 of 42 pairs go the right way. This met our marks. The order within either group wasn't tested. Which way HfO2's phases move with more Y, Sr, Ba, Mg or Ce, against experiment: 5 of 6 go the right way. This met our marks. The wrong one is Mg's."], "members": [{"member": "in quasi-random arrangement 1", "r²SCAN": -35.2, "PBEsol": -33.7, "HSE06": -43.6}, {"member": "in quasi-random arrangement 2", "note": "Its own record lists a doubt. Of two searches for the stress-free polar phase, before any neutral vacancy was added, the less distorted cell was kept, which lay 23% of the way to another phase or variant. The other, at 37%, was 10 meV per formula unit lower in r²SCAN+rVV10.", "r²SCAN": -44.1, "PBEsol": -43.8, "LDA": -27.7, "HSE06": -55.5}, {"member": "in quasi-random arrangement 3", "r²SCAN": -36.5, "PBEsol": -37.7, "LDA": -26.6, "HSE06": -47.3}, {"member": "clustered on neighbouring sites", "r²SCAN": -42.4, "PBEsol": -42.3, "LDA": -28.1, "HSE06": -52.8}, {"member": "filling adjacent cation planes in turn, normal to the polar phase's a axis", "r²SCAN": -38.0, "PBEsol": -38.6, "LDA": -26.4, "HSE06": -47.5}, {"member": "filling adjacent cation planes in turn, normal to the polar phase's b axis", "r²SCAN": -26.9, "PBEsol": -27.8, "LDA": -14.6, "HSE06": -36.8}, {"member": "filling adjacent cation planes in turn, normal to the polar phase's c axis", "note": "Its own record lists a doubt. Of two searches for the stress-free polar phase, before any neutral vacancy was added, the less distorted cell was kept, which lay 11% of the way to another phase or variant. The other, at 40%, was 10 meV per formula unit lower in r²SCAN+rVV10.", "r²SCAN": -36.9, "PBEsol": -34.3, "LDA": -23.4, "HSE06": -44.9}]}, {"quantity": "the tetragonal (P4₂/nmc) phase's energy over the polar phase's, in meV per formula unit", "methods_and_checks": ["DFT, from structures that the learned potential PET-MAD proposed. Each semilocal functional has its own relaxations, and any other method is a single point on those of r²SCAN+rVV10. The nearest checks against measurements follow, for r²SCAN+rVV10. The tetragonal phase's energy over the monoclinic's at 0 K, against the heats of that change in hot HfO2 and ZrO2: 28% too high on 2 values (mark 30%); the change is 98% off. This missed our marks. Whether the dopants with which one lab found a high remanent polarisation (Y, La, Sr, Ba, Nd, Sm and Er) favour polar over monoclinic HfO2, at 6.25%, more than those with a low one (Al, Ga, In, Mg, Co and Ni): 42 of 42 pairs go the right way. This met our marks. The order within either group wasn't tested. Which way HfO2's phases move with more Y, Sr, Ba, Mg or Ce, against experiment: 5 of 6 go the right way. This met our marks. The wrong one is Mg's."], "members": [{"member": "in quasi-random arrangement 1", "note": "Its own record lists a doubt. The cell that is listed as tetragonal is so only on average. It has distorted with the cell's own period, and only 67% of the Hf and Zr that could have eight bonds keep them. An undistorted tetragonal phase would lie higher.", "r²SCAN": -3.7, "LDA": -21.7, "HSE06": -7.5}, {"member": "in quasi-random arrangement 2", "note": "Its own record lists a doubt. Of two searches for the stress-free polar phase, before any neutral vacancy was added, the less distorted cell was kept, which lay 23% of the way to another phase or variant. The other, at 37%, was 10 meV per formula unit lower in r²SCAN+rVV10. The cell that is listed as tetragonal is so only on average. It has distorted with the cell's own period, and only 62% of the Hf and Zr that could have eight bonds keep them. An undistorted tetragonal phase would lie higher.", "PBEsol": -22.4, "LDA": -33.7}, {"member": "in quasi-random arrangement 3", "r²SCAN": -2.7, "PBEsol": -9.5, "LDA": -26.2, "HSE06": -7.8}, {"member": "clustered on neighbouring sites", "note": "Its own record lists a doubt. Of the Hf and Zr that could have eight bonds in the tetragonal cell, fewer keep them in r²SCAN (57%) and PBEsol (62%) than in r²SCAN+rVV10 (95%). So that cell has distorted there, and part of the difference between the functionals is one of structure.", "PBEsol": -5.1, "LDA": -13.8, "HSE06": -1.3}, {"member": "filling adjacent cation planes in turn, normal to the polar phase's a axis", "note": "Its own record lists a doubt. The cell that is listed as tetragonal is so only on average. It has distorted with the cell's own period, and only 43% of the Hf and Zr that could have eight bonds keep them. An undistorted tetragonal phase would lie higher.", "r²SCAN": -15.8, "PBEsol": -19.3, "LDA": -29.0, "HSE06": -19.0}, {"member": "filling adjacent cation planes in turn, normal to the polar phase's b axis", "note": "Its own record lists a doubt. The cell that is listed as tetragonal is so only on average. It has distorted with the cell's own period, and only 43% of the Hf and Zr that could have eight bonds keep them. An undistorted tetragonal phase would lie higher.", "PBEsol": -3.5, "LDA": -11.4, "HSE06": -3.4}, {"member": "filling adjacent cation planes in turn, normal to the polar phase's c axis", "note": "Its own record lists a doubt. Of two searches for the stress-free polar phase, before any neutral vacancy was added, the less distorted cell was kept, which lay 11% of the way to another phase or variant. The other, at 40%, was 10 meV per formula unit lower in r²SCAN+rVV10. The cell that is listed as tetragonal is so only on average. It has distorted with the cell's own period, and only 38% of the Hf and Zr that could have eight bonds keep them. An undistorted tetragonal phase would lie higher.", "r²SCAN": -25.1, "PBEsol": -26.9, "LDA": -36.1}]}, {"quantity": "the polar phase's gap, in eV", "methods_and_checks": ["DFT, from structures that the learned potential PET-MAD proposed. Each semilocal functional has its own relaxations, and any other method is a single point on those of r²SCAN+rVV10. The gap counts a defect's level. The nearest checks against measurements follow. The HSE06 gap, against a film of Hf0.5Zr0.5O2: 6% too high on 1 value (mark 10%). This met our marks."], "members": [{"member": "in quasi-random arrangement 1", "r²SCAN+rVV10": 4.27, "r²SCAN": 4.33, "PBEsol": 3.83, "LDA": 3.82, "HSE06": 5.41}, {"member": "in quasi-random arrangement 2", "note": "Its own record lists a doubt. Of two searches for the stress-free polar phase, before any neutral vacancy was added, the less distorted cell was kept, which lay 23% of the way to another phase or variant. The other, at 37%, was 10 meV per formula unit lower in r²SCAN+rVV10.", "r²SCAN+rVV10": 4.36, "r²SCAN": 4.42, "PBEsol": 3.86, "LDA": 3.9, "HSE06": 5.46}, {"member": "in quasi-random arrangement 3", "r²SCAN+rVV10": 4.27, "r²SCAN": 4.32, "PBEsol": 3.77, "LDA": 3.75, "HSE06": 5.36}, {"member": "clustered on neighbouring sites", "r²SCAN+rVV10": 4.46, "r²SCAN": 4.48, "PBEsol": 4.0, "LDA": 4.0, "HSE06": 5.62}, {"member": "filling adjacent cation planes in turn, normal to the polar phase's a axis", "r²SCAN+rVV10": 4.42, "r²SCAN": 4.47, "PBEsol": 3.9, "LDA": 3.89, "HSE06": 5.53}, {"member": "filling adjacent cation planes in turn, normal to the polar phase's b axis", "r²SCAN+rVV10": 4.24, "r²SCAN": 4.31, "PBEsol": 3.82, "LDA": 3.8, "HSE06": 5.39}, {"member": "filling adjacent cation planes in turn, normal to the polar phase's c axis", "note": "Its own record lists a doubt. Of two searches for the stress-free polar phase, before any neutral vacancy was added, the less distorted cell was kept, which lay 11% of the way to another phase or variant. The other, at 40%, was 10 meV per formula unit lower in r²SCAN+rVV10.", "r²SCAN+rVV10": 3.89, "r²SCAN": 3.97, "PBEsol": 3.49, "LDA": 3.45, "HSE06": 5.0}], "agreement": {"margin": 0.03, "all methods": {"on_each_member's_sign": {"agree": 7, "disagree": 0}, "on_each_pair's_order": {"agree": 15, "disagree": 0, "too_close_to_tell": 6}}, "r²SCAN against r²SCAN+rVV10": {"on_each_member's_sign": {"agree": 7, "disagree": 0}, "on_each_pair's_order": {"agree": 17, "disagree": 0, "too_close_to_tell": 4}, "mean_difference": 0.0557, "mean_absolute_difference_as_percent_of_the_mean_size": 1.3, "mean_absolute_difference_in_changes_between_members_as_percent_of_their_mean_size": 10.6}, "PBEsol against r²SCAN+rVV10": {"on_each_member's_sign": {"agree": 7, "disagree": 0}, "on_each_pair's_order": {"agree": 17, "disagree": 0, "too_close_to_tell": 4}, "mean_difference": -0.463, "mean_absolute_difference_as_percent_of_the_mean_size": 10.8, "mean_absolute_difference_in_changes_between_members_as_percent_of_their_mean_size": 26.9}, "LDA against r²SCAN+rVV10": {"on_each_member's_sign": {"agree": 7, "disagree": 0}, "on_each_pair's_order": {"agree": 17, "disagree": 0, "too_close_to_tell": 4}, "mean_difference": -0.471, "mean_absolute_difference_as_percent_of_the_mean_size": 11.0, "mean_absolute_difference_in_changes_between_members_as_percent_of_their_mean_size": 20.4}, "HSE06 against r²SCAN+rVV10": {"on_each_member's_sign": {"agree": 7, "disagree": 0}, "on_each_pair's_order": {"agree": 18, "disagree": 0, "too_close_to_tell": 3}, "mean_difference": 1.12, "mean_absolute_difference_in_changes_between_members_as_percent_of_their_mean_size": 15.7}}}, {"quantity": "the barrier to uniform reversal by the tetragonal structure, in meV per formula unit", "methods_and_checks": ["DFT, from structures that the learned potential PET-MAD proposed. Each semilocal functional has its own relaxations, and any other method is a single point on those of r²SCAN+rVV10. A barrier is its top over the starting state, so it leaves out the larger climb from any lower structure on the way. Barriers have no measured values. The nearest checks against measurements follow, for r²SCAN+rVV10. The steepest slope of a uniform reversal's energy against its polarisation, on the route where it's least, against the coercive fields along c of (111) HfO2 films with Ce, Y or Zr: 7.7 times as large on 5 values (mark 50%). This missed our marks. Films switch by nuclei and moving walls."], "members": [{"member": "in quasi-random arrangement 1", "note": "Its own record lists a doubt. In LDA, the reversed state of the route by the tetragonal structure relaxed to a structure nearer to the tetragonal phase.", "r²SCAN+rVV10": 39.0, "r²SCAN": 41.3, "PBEsol": 35.9, "HSE06": 36.4}, {"member": "in quasi-random arrangement 2", "note": "Its own record lists a doubt. Of two searches for the stress-free polar phase, before any neutral vacancy was added, the less distorted cell was kept, which lay 23% of the way to another phase or variant. The other, at 37%, was 10 meV per formula unit lower in r²SCAN+rVV10.", "r²SCAN+rVV10": 25.6, "PBEsol": 25.0, "HSE06": 24.2}, {"member": "in quasi-random arrangement 3", "note": "No value, as the reversed state distorted past our own limits for counting it as that phase, or changed its variant."}, {"member": "clustered on neighbouring sites", "note": "Its own record lists a doubt. In LDA, the reversed state of the route by the tetragonal structure distorted past our own limits for counting it as that phase, or changed its variant.", "r²SCAN+rVV10": 32.4, "r²SCAN": 37.1, "PBEsol": 32.9, "HSE06": 30.1}, {"member": "filling adjacent cation planes in turn, normal to the polar phase's a axis", "note": "No value, as the reversed state distorted past our own limits for counting it as that phase, or changed its variant."}, {"member": "filling adjacent cation planes in turn, normal to the polar phase's b axis", "note": "No value, as the reversed state distorted past our own limits for counting it as that phase, or changed its variant."}, {"member": "filling adjacent cation planes in turn, normal to the polar phase's c axis", "note": "Its own record lists a doubt. Of two searches for the stress-free polar phase, before any neutral vacancy was added, the less distorted cell was kept, which lay 11% of the way to another phase or variant. The other, at 40%, was 10 meV per formula unit lower in r²SCAN+rVV10. In LDA, the reversed state of the route by the tetragonal structure distorted past our own limits for counting it as that phase, or changed its variant.", "r²SCAN+rVV10": 34.6, "r²SCAN": 36.4, "PBEsol": 32.3, "HSE06": 32.1}]}, {"quantity": "the barrier to uniform reversal across the cation planes, in meV per formula unit", "methods_and_checks": ["DFT, from structures that the learned potential PET-MAD proposed. Each semilocal functional has its own relaxations, and any other method is a single point on those of r²SCAN+rVV10. A barrier is its top over the starting state, so it leaves out the larger climb from any lower structure on the way. Barriers have no measured values. The nearest checks against measurements follow, for r²SCAN+rVV10. The steepest slope of a uniform reversal's energy against its polarisation, on the route where it's least, against the coercive fields along c of (111) HfO2 films with Ce, Y or Zr: 7.7 times as large on 5 values (mark 50%). This missed our marks. Films switch by nuclei and moving walls."], "members": [{"member": "in quasi-random arrangement 1", "r²SCAN+rVV10": 181.7, "r²SCAN": 190.0, "PBEsol": 176.7, "LDA": 177.4, "HSE06": 204.1}, {"member": "in quasi-random arrangement 2", "note": "Its own record lists a doubt. Of two searches for the stress-free polar phase, before any neutral vacancy was added, the less distorted cell was kept, which lay 23% of the way to another phase or variant. The other, at 37%, was 10 meV per formula unit lower in r²SCAN+rVV10. On the route across the cation planes, in r²SCAN+rVV10, r²SCAN, PBEsol and LDA, an atom ends on another site than its own, as when it fills a vacancy. That hop is part of the route's energies and of the charge that it moves.", "r²SCAN+rVV10": 191.1, "r²SCAN": 201.4, "PBEsol": 183.9, "LDA": 184.8, "HSE06": 213.5}, {"member": "in quasi-random arrangement 3", "note": "Its own record lists a doubt. In LDA, the reversed state of the route across the cation planes distorted past our own limits for counting it as that phase, or changed its variant.", "r²SCAN+rVV10": 180.8, "r²SCAN": 189.0, "PBEsol": 175.9, "HSE06": 202.9}, {"member": "clustered on neighbouring sites", "r²SCAN+rVV10": 180.7, "r²SCAN": 188.7, "PBEsol": 175.5, "LDA": 176.8, "HSE06": 203.9}, {"member": "filling adjacent cation planes in turn, normal to the polar phase's a axis", "note": "Its own record lists a doubt. In r²SCAN the band across the cation planes settled on another way than in r²SCAN+rVV10, so its top (178.0 meV per formula unit) isn't counted as this route's barrier. In PBEsol the band across the cation planes settled on another way than in r²SCAN+rVV10, so its top (165.8 meV per formula unit) isn't counted as this route's barrier.", "r²SCAN+rVV10": 172.4, "LDA": 169.2, "HSE06": 189.4}, {"member": "filling adjacent cation planes in turn, normal to the polar phase's b axis", "r²SCAN+rVV10": 165.5, "r²SCAN": 174.6, "PBEsol": 163.5, "LDA": 165.4, "HSE06": 188.9}, {"member": "filling adjacent cation planes in turn, normal to the polar phase's c axis", "note": "Its own record lists a doubt. Of two searches for the stress-free polar phase, before any neutral vacancy was added, the less distorted cell was kept, which lay 11% of the way to another phase or variant. The other, at 40%, was 10 meV per formula unit lower in r²SCAN+rVV10. On the route across the cation planes, in r²SCAN+rVV10, r²SCAN, PBEsol and LDA, an atom ends on another site than its own, as when it fills a vacancy. That hop is part of the route's energies and of the charge that it moves.", "r²SCAN+rVV10": 173.5, "r²SCAN": 182.8, "PBEsol": 169.2, "LDA": 168.6, "HSE06": 197.2}], "agreement": {"margin": 2.0, "all methods": {"on_each_member's_sign": {"agree": 7, "disagree": 0}, "on_each_pair's_order": {"agree": 16, "disagree": 0, "too_close_to_tell": 5}}, "HSE06 against r²SCAN+rVV10": {"on_each_member's_sign": {"agree": 7, "disagree": 0}, "on_each_pair's_order": {"agree": 16, "disagree": 0, "too_close_to_tell": 5}, "mean_difference": 22.0, "mean_absolute_difference_as_percent_of_the_mean_size": 12.4, "mean_absolute_difference_in_changes_between_members_as_percent_of_their_mean_size": 22.9}, "r²SCAN against r²SCAN+rVV10": {"on_each_member's_sign": {"agree": 6, "disagree": 0}, "on_each_pair's_order": {"agree": 12, "disagree": 0, "too_close_to_tell": 3}, "mean_difference": 8.87, "mean_absolute_difference_as_percent_of_the_mean_size": 5.0, "mean_absolute_difference_in_changes_between_members_as_percent_of_their_mean_size": 10.2}, "PBEsol against r²SCAN+rVV10": {"on_each_member's_sign": {"agree": 6, "disagree": 0}, "on_each_pair's_order": {"agree": 12, "disagree": 0, "too_close_to_tell": 3}, "mean_difference": -4.77, "mean_absolute_difference_as_percent_of_the_mean_size": 2.7, "mean_absolute_difference_in_changes_between_members_as_percent_of_their_mean_size": 18.9}, "LDA against r²SCAN+rVV10": {"on_each_member's_sign": {"agree": 6, "disagree": 0}, "on_each_pair's_order": {"agree": 13, "disagree": 0, "too_close_to_tell": 2}, "mean_difference": -3.78, "mean_absolute_difference_as_percent_of_the_mean_size": 2.1, "mean_absolute_difference_in_changes_between_members_as_percent_of_their_mean_size": 22.4}}}, {"quantity": "the barrier on the lowest free path found, in meV per formula unit", "methods_and_checks": ["DFT, from structures that the learned potential PET-MAD proposed. Each semilocal functional has its own relaxations, and any other method is a single point on those of r²SCAN+rVV10. A barrier is its top over the starting state, so it leaves out the larger climb from any lower structure on the way. On a free path the rows of atoms needn't reverse in step, so its barrier depends on the cell's size. The main method is r²SCAN+rVV10. The other methods have only the saddle that is highest in the main one. Barriers have no measured values. The nearest checks against measurements follow, for r²SCAN+rVV10. The steepest slope of a uniform reversal's energy against its polarisation, on the route where it's least, against the coercive fields along c of (111) HfO2 films with Ce, Y or Zr: 7.7 times as large on 5 values (mark 50%). This missed our marks. Films switch by nuclei and moving walls."], "members": [{"member": "in quasi-random arrangement 1", "note": "Its rows are in step at its top.", "r²SCAN+rVV10": 35.7, "r²SCAN": 36.1, "PBEsol": 32.9, "LDA": 30.9, "HSE06": 32.6}, {"member": "in quasi-random arrangement 2", "note": "Its own record lists a doubt. Of two searches for the stress-free polar phase, before any neutral vacancy was added, the less distorted cell was kept, which lay 23% of the way to another phase or variant. The other, at 37%, was 10 meV per formula unit lower in r²SCAN+rVV10.", "r²SCAN+rVV10": 9.4, "r²SCAN": 12.3, "PBEsol": 8.7, "LDA": 5.6, "HSE06": 9.6}, {"member": "in quasi-random arrangement 3", "note": "Not every route had a reversed state to search towards.", "r²SCAN+rVV10": 38.9, "r²SCAN": 39.0, "PBEsol": 36.0, "LDA": 34.1, "HSE06": 35.1}, {"member": "clustered on neighbouring sites", "note": "Its own record lists a doubt. In LDA no saddle was found near the free path's top, so it has no value there.", "r²SCAN+rVV10": 25.5, "r²SCAN": 26.4, "PBEsol": 23.7, "HSE06": 23.5}, {"member": "filling adjacent cation planes in turn, normal to the polar phase's a axis", "note": "Not every route had a reversed state to search towards.", "r²SCAN+rVV10": 46.8, "r²SCAN": 43.9, "PBEsol": 44.2, "LDA": 47.0, "HSE06": 42.4}, {"member": "filling adjacent cation planes in turn, normal to the polar phase's b axis", "note": "Not every route had a reversed state to search towards.", "r²SCAN+rVV10": 46.6, "r²SCAN": 44.3, "PBEsol": 43.1, "LDA": 45.0, "HSE06": 40.3}, {"member": "filling adjacent cation planes in turn, normal to the polar phase's c axis", "note": "Its own record lists a doubt. Of two searches for the stress-free polar phase, before any neutral vacancy was added, the less distorted cell was kept, which lay 11% of the way to another phase or variant. The other, at 40%, was 10 meV per formula unit lower in r²SCAN+rVV10.", "PBEsol": 18.6, "LDA": 15.4, "HSE06": 18.2}]}, {"quantity": "the polarisation that reverses by the tetragonal structure, in μC/cm²", "methods_and_checks": ["DFT, from structures that the learned potential PET-MAD proposed. Each semilocal functional has its own relaxations, and any other method is a single point on those of r²SCAN+rVV10. The nearest checks against measurements follow, for r²SCAN+rVV10. The polarisation by the tetragonal route, against spontaneous ones inferred from Y-doped HfO2 films: 12% off on 3 values (mark 20%). This met our marks. That polarisation, against √3 times the remanent one of (111) HfO2 films with Ce, Y or Zr: 2.1 times as large on 5 values (mark 20%); the changes are 46% off; 2 of 2 go the right way. This missed our marks. A remanent value counts only the part of a film that is polar and switches."], "members": [{"member": "in quasi-random arrangement 1", "note": "Its own record lists a doubt. In LDA, the reversed state of the route by the tetragonal structure relaxed to a structure nearer to the tetragonal phase.", "r²SCAN+rVV10": 37.4, "r²SCAN": 36.7, "PBEsol": 37.9}, {"member": "in quasi-random arrangement 2", "note": "Its own record lists a doubt. Of two searches for the stress-free polar phase, before any neutral vacancy was added, the less distorted cell was kept, which lay 23% of the way to another phase or variant. The other, at 37%, was 10 meV per formula unit lower in r²SCAN+rVV10.", "r²SCAN+rVV10": 39.4, "r²SCAN": 38.6, "PBEsol": 40.1, "LDA": 38.0}, {"member": "in quasi-random arrangement 3", "note": "No value, as the reversed state distorted past our own limits for counting it as that phase, or changed its variant."}, {"member": "clustered on neighbouring sites", "note": "Its own record lists a doubt. In LDA, the reversed state of the route by the tetragonal structure distorted past our own limits for counting it as that phase, or changed its variant.", "r²SCAN+rVV10": 38.2, "r²SCAN": 39.9, "PBEsol": 41.7}, {"member": "filling adjacent cation planes in turn, normal to the polar phase's a axis", "note": "No value, as the reversed state distorted past our own limits for counting it as that phase, or changed its variant."}, {"member": "filling adjacent cation planes in turn, normal to the polar phase's b axis", "note": "No value, as the reversed state distorted past our own limits for counting it as that phase, or changed its variant."}, {"member": "filling adjacent cation planes in turn, normal to the polar phase's c axis", "note": "Its own record lists a doubt. Of two searches for the stress-free polar phase, before any neutral vacancy was added, the less distorted cell was kept, which lay 11% of the way to another phase or variant. The other, at 40%, was 10 meV per formula unit lower in r²SCAN+rVV10. In LDA, the reversed state of the route by the tetragonal structure distorted past our own limits for counting it as that phase, or changed its variant.", "r²SCAN+rVV10": 40.5, "r²SCAN": 39.9, "PBEsol": 41.6}], "agreement": {"margin": 0.3, "all methods": {"on_each_member's_sign": {"agree": 4, "disagree": 0}, "on_each_pair's_order": {"agree": 4, "disagree": 1, "too_close_to_tell": 1}}, "r²SCAN against r²SCAN+rVV10": {"on_each_member's_sign": {"agree": 4, "disagree": 0}, "on_each_pair's_order": {"agree": 4, "disagree": 1, "too_close_to_tell": 1}, "mean_difference": -0.1, "mean_absolute_difference_as_percent_of_the_mean_size": 2.4, "mean_absolute_difference_in_changes_between_members_as_percent_of_their_mean_size": 72.4}, "PBEsol against r²SCAN+rVV10": {"on_each_member's_sign": {"agree": 4, "disagree": 0}, "on_each_pair's_order": {"agree": 4, "disagree": 1, "too_close_to_tell": 1}, "mean_difference": 1.45, "mean_absolute_difference_as_percent_of_the_mean_size": 3.7, "mean_absolute_difference_in_changes_between_members_as_percent_of_their_mean_size": 89.5}}}, {"quantity": "the polarisation that reverses across the cation planes, in μC/cm²", "methods_and_checks": ["DFT, from structures that the learned potential PET-MAD proposed. Each semilocal functional has its own relaxations, and any other method is a single point on those of r²SCAN+rVV10. The nearest checks against measurements follow, for r²SCAN+rVV10. The polarisation by the tetragonal route, against spontaneous ones inferred from Y-doped HfO2 films: 12% off on 3 values (mark 20%). This met our marks. That polarisation, against √3 times the remanent one of (111) HfO2 films with Ce, Y or Zr: 2.1 times as large on 5 values (mark 20%); the changes are 46% off; 2 of 2 go the right way. This missed our marks. A remanent value counts only the part of a film that is polar and switches."], "members": [{"member": "in quasi-random arrangement 1", "r²SCAN+rVV10": 70.2, "r²SCAN": 70.5, "PBEsol": 69.9, "LDA": 70.9}, {"member": "in quasi-random arrangement 2", "note": "Its own record lists a doubt. Of two searches for the stress-free polar phase, before any neutral vacancy was added, the less distorted cell was kept, which lay 23% of the way to another phase or variant. The other, at 37%, was 10 meV per formula unit lower in r²SCAN+rVV10. On the route across the cation planes, in r²SCAN+rVV10, r²SCAN, PBEsol and LDA, an atom ends on another site than its own, as when it fills a vacancy. That hop is part of the route's energies and of the charge that it moves.", "r²SCAN+rVV10": 77.8, "r²SCAN": 77.8, "PBEsol": 77.1, "LDA": 81.7}, {"member": "in quasi-random arrangement 3", "note": "Its own record lists a doubt. In LDA, the reversed state of the route across the cation planes distorted past our own limits for counting it as that phase, or changed its variant.", "r²SCAN+rVV10": 69.1, "r²SCAN": 70.0, "PBEsol": 69.0}, {"member": "clustered on neighbouring sites", "r²SCAN+rVV10": 71.3, "r²SCAN": 71.4, "PBEsol": 70.9, "LDA": 71.9}, {"member": "filling adjacent cation planes in turn, normal to the polar phase's a axis", "r²SCAN+rVV10": 68.1, "r²SCAN": 68.7, "PBEsol": 67.8, "LDA": 68.5}, {"member": "filling adjacent cation planes in turn, normal to the polar phase's b axis", "r²SCAN+rVV10": 69.3, "r²SCAN": 70.0, "PBEsol": 69.1, "LDA": 69.6}, {"member": "filling adjacent cation planes in turn, normal to the polar phase's c axis", "note": "Its own record lists a doubt. Of two searches for the stress-free polar phase, before any neutral vacancy was added, the less distorted cell was kept, which lay 11% of the way to another phase or variant. The other, at 40%, was 10 meV per formula unit lower in r²SCAN+rVV10. On the route across the cation planes, in r²SCAN+rVV10, r²SCAN, PBEsol and LDA, an atom ends on another site than its own, as when it fills a vacancy. That hop is part of the route's energies and of the charge that it moves.", "r²SCAN+rVV10": 71.6, "r²SCAN": 72.2, "PBEsol": 71.2, "LDA": 71.7}], "agreement": {"margin": 0.3, "all methods": {"on_each_member's_sign": {"agree": 7, "disagree": 0}, "on_each_pair's_order": {"agree": 19, "disagree": 0, "too_close_to_tell": 2}}, "r²SCAN against r²SCAN+rVV10": {"on_each_member's_sign": {"agree": 7, "disagree": 0}, "on_each_pair's_order": {"agree": 19, "disagree": 0, "too_close_to_tell": 2}, "mean_difference": 0.457, "mean_absolute_difference_as_percent_of_the_mean_size": 0.6, "mean_absolute_difference_in_changes_between_members_as_percent_of_their_mean_size": 11.6}, "PBEsol against r²SCAN+rVV10": {"on_each_member's_sign": {"agree": 7, "disagree": 0}, "on_each_pair's_order": {"agree": 19, "disagree": 0, "too_close_to_tell": 2}, "mean_difference": -0.343, "mean_absolute_difference_as_percent_of_the_mean_size": 0.5, "mean_absolute_difference_in_changes_between_members_as_percent_of_their_mean_size": 6.4}, "LDA against r²SCAN+rVV10": {"on_each_member's_sign": {"agree": 6, "disagree": 0}, "on_each_pair's_order": {"agree": 14, "disagree": 0, "too_close_to_tell": 1}, "mean_difference": 1.0, "mean_absolute_difference_as_percent_of_the_mean_size": 1.4, "mean_absolute_difference_in_changes_between_members_as_percent_of_their_mean_size": 36.1}}}]}